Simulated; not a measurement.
{"material": "amorphous SiO₂/largely crystalline HfO₂ with an oxide layer of 75% Sm and 25% Ga", "family": "dipole layers between amorphous silica and largely crystalline hafnia", "design": {"dopant": "Sm", "codopant": "Ga", "share": 25}, "added_cations_1e14_per_cm2": {"Ga": 1.81, "Sm": 5.44}, "method": "Learned potentials made this structure. NEP89 quenched the two films, and PET-MAD relaxed them, and then, with every mass set to 25 u, melted the middle of the stack at 5000 K, held it at 3200 K for 4.5 ps, cooled it to 1400 K in 9 ps and then to 100 K, and relaxed it. r²SCAN in our DFT code at 500 eV (PAW, Γ point, dipole correction) then relaxed it for up to 12 steps, towards 0.12 eV/Å. Atoms tagged 0 stayed where the potentials put them, and those tagged 2 moved as one body. The undoped stacks' and crystalline oxides' values were calculated beforehand in our DFT code, with the same PAW files. A threshold shift is the vacuum step of a blank, which is the same stack with a layer of HfO₂, less this stack's. The learned potential is poor for open 4f shells, so it melted Y in place of Sm, and only the DFT relaxation tells the two apart. There Sm is trivalent, with its 4f electrons held in the core, so their levels are left out of the gap.", "check_against_measurements": "This method missed its check: for six elements, differences between mean shifts were 0.32 V off, where 0.25 was allowed and predicting no change gives 0.44. That supports a large change's direction, and not its size. The other quantities are unchecked. No measured shift was compared for Ga. No measured shift was compared for Sm.", "limits": "There is no silicon channel, gate metal or fixed charge, and the layer was put at the interface by hand. The potentials have no explicit long-range electrostatics. PET-MAD's energies favour large dipoles more than r²SCAN's do, so it probably exaggerates differences between layers. The slab's free faces can set its gap. The melt's height is fixed by an assumed volume for each oxide, which the added thickness mostly repeats.", "note": "This is one small glass. Its step scatters from glass to glass by 0.6 to 1.2 V, depending on the layer, so only the mean of many is a prediction. A state's shares are as our DFT code divides it among the atoms, and another division would give other shares.", "caution": "Some of these results are doubtful; see the notes after them.", "zero_of_the_shifts": "The blank only adds HfO₂ to HfO₂, which should shift nothing, yet its vacuum step lies 0.26 ± 0.05 V from that of the stack with no layer, for an unknown cause. So the zero of these shifts is unsure by about that much, and those from the blank were mostly more negative than the measured ones.", "threshold_shift_of_all_cells_V": {"mean": -0.354, "standard_error": 0.072, "cells": 126, "mean_from_the_stack_with_no_layer": -0.102}, "r2SCAN": {"vacuum_step_hafnia_less_silica_eV": -0.51, "slab_gap_eV": 4.293, "highest_filled_state_shares": {"O": 0.95, "Si": 0.0, "Hf": 0.03, "Ga": 0.01, "Sm": 0.01}, "lowest_empty_state_shares": {"O": 0.64, "Si": 0.1, "Hf": 0.07, "Ga": 0.02, "Sm": 0.17}, "threshold_shift_V": -1.01, "largest_force_left_eV_per_angstrom": 0.114, "dopants": {"Ga": {"effective_coordination_number": 3.98, "oxygen_bond_angstrom": 1.874, "share_of_its_oxygens_on_Si": 0.29, "share_of_its_oxygens_on_Hf": 0.57}, "Sm": {"effective_coordination_number": 5.09, "oxygen_bond_angstrom": 2.334, "share_of_its_oxygens_on_Si": 0.42, "share_of_its_oxygens_on_Hf": 0.46}}, "Si_O_Si_bridges": 43, "oxygens_on_one_Si": 9, "O_O_bonds": 0}, "structure_from_the_learned_potentials": {"cell_angstrom": [10.5, 10.5, 29.0], "elements": "O Si O Si O O O Si O O Si Si O O Si Si O Si O Si O O O O O O Si O O Si Si O Si O O O O O O O O O Si O Si Si Si Si O O O O O O O O Si Si O O O O Si Si O O Si O O O O Si O O Hf O Hf O O O O O O O Hf Hf O Hf O O O O O O O O O O O Hf O Hf O O O Hf Hf O Hf O Hf O O O O Hf O O O O O Hf Hf Hf O Hf O Hf O O O O O Hf Hf O Hf Hf Hf O Hf O Hf O Ga O O O O O O O O Sm Ga Sm Sm O Sm O O O Sm Sm", "tags": "10011010111001110001011000111001110010000001100101111000100010110011111012112111111111122212211122222221211122212221212122211111222121122221112211111111111111111111", "positions_angstrom": [[6.35, 0.902, 12.006], [8.084, 5.656, 6.474], [2.458, 1.23, 7.67], [2.376, 1.859, 10.866], [4.008, 6.065, 9.796], [4.621, 7.228, 5.379], [2.436, 3.027, 9.732], [8.967, 0.831, 7.058], [3.84, 7.3, 12.097], [5.644, 8.106, 10.285], [5.406, 1.965, 11.184], [7.81, 8.662, 6.675], [7.625, 8.585, 8.308], [8.183, 9.055, 12.73], [3.054, 6.308, 11.086], [6.502, 9.111, 9.364], [8.011, 5.58, 8.102], [2.859, 3.557, 5.641], [8.404, 7.239, 6.147], [8.978, 8.302, 14.161], [5.014, 1.647, 7.117], [7.908, 7.616, 15.105], [10.146, 4.919, 18.302], [6.356, 9.006, 6.043], [0.539, 3.223, 7.838], [4.599, 8.04, 7.842], [0.237, 5.92, 14.306], [1.752, 2.542, 12.198], [6.254, 6.448, 12.275], [5.016, 5.669, 5.793], [3.93, 6.607, 8.268], [8.609, 7.328, 10.575], [1.227, 7.386, 9.078], [2.897, 4.949, 11.951], [9.648, 1.973, 6.11], [4.716, 5.544, 7.371], [1.359, 0.769, 10.229], [10.43, 6.488, 8.826], [6.643, 5.344, 5.709], [5.637, 10.237, 8.632], [2.336, 6.854, 8.026], [2.965, 3.714, 7.252], [6.07, 1.26, 8.264], [9.749, 6.973, 13.406], [5.386, 7.732, 11.853], [10.417, 3.417, 6.32], [4.815, 8.59, 6.313], [8.657, 8.891, 11.096], [9.85, 0.458, 8.353], [10.009, 9.684, 10.833], [7.508, 9.792, 10.436], [5.429, 3.36, 11.92], [1.697, 7.022, 10.602], [3.967, 4.629, 5.046], [7.546, 1.38, 7.616], [0.984, 8.976, 8.918], [6.625, 10.219, 13.051], [3.644, 0.997, 6.528], [3.87, 9.921, 6.098], [9.304, 4.615, 6.089], [5.946, 2.094, 9.638], [1.226, 3.705, 5.337], [8.972, 6.011, 9.402], [2.023, 3.955, 12.95], [8.76, 9.914, 6.27], [3.258, 1.998, 5.281], [0.284, 10.293, 9.525], [5.588, 9.022, 12.796], [8.897, 4.836, 10.462], [0.606, 4.736, 13.196], [6.456, 10.263, 18.079], [2.073, 2.758, 8.205], [10.232, 2.406, 18.375], [3.207, 9.121, 22.132], [8.492, 3.683, 18.657], [1.466, 5.273, 20.034], [1.455, 8.006, 22.418], [4.924, 7.713, 20.259], [1.505, 7.772, 20.145], [3.238, 4.812, 18.225], [4.873, 2.596, 16.571], [8.401, 5.225, 20.031], [1.435, 2.472, 20.34], [5.012, 5.75, 15.505], [3.227, 1.016, 19.85], [3.236, 6.3, 19.786], [4.889, 2.457, 20.162], [10.206, 0.093, 23.52], [8.454, 4.191, 23.947], [4.953, 4.19, 23.954], [3.288, 7.489, 18.043], [8.457, 1.385, 23.896], [1.457, 9.445, 23.944], [10.15, 7.721, 18.137], [1.498, 10.326, 16.611], [8.486, 2.448, 20.32], [10.205, 9.121, 22.131], [8.454, 9.443, 23.946], [4.955, 6.634, 23.897], [3.207, 5.341, 23.523], [10.202, 1.344, 21.936], [3.207, 0.09, 23.523], [1.452, 6.635, 23.889], [6.786, 2.374, 18.427], [1.451, 1.386, 23.893], [10.222, 1.063, 19.876], [10.167, 6.457, 19.726], [10.265, 10.094, 18.528], [6.705, 0.091, 23.523], [3.208, 3.871, 22.132], [8.454, 2.755, 22.421], [8.47, 7.76, 20.212], [6.701, 3.872, 22.133], [3.207, 1.344, 21.941], [4.956, 9.442, 23.95], [1.369, 3.754, 18.698], [6.7, 6.595, 21.941], [6.726, 4.887, 18.057], [6.703, 9.122, 22.131], [1.54, 10.448, 20.051], [10.205, 6.593, 21.936], [8.454, 8.006, 22.42], [6.704, 5.34, 23.525], [1.494, 9.118, 18.432], [8.381, 3.264, 16.557], [8.478, 9.103, 18.356], [1.445, 3.834, 16.581], [4.991, 8.943, 18.666], [1.458, 4.193, 23.946], [3.206, 6.594, 21.939], [4.959, 1.385, 23.899], [5.002, 5.201, 19.917], [8.456, 6.632, 23.89], [4.99, 3.569, 18.4], [6.72, 6.319, 19.76], [10.206, 3.869, 22.131], [4.955, 8.004, 22.422], [1.457, 2.755, 22.419], [10.206, 5.341, 23.52], [8.349, 10.428, 19.926], [6.667, 1.008, 19.884], [4.991, 10.365, 20.18], [4.954, 2.754, 22.423], [6.704, 1.346, 21.939], [10.312, 0.128, 15.891], [0.283, 1.848, 15.286], [6.709, 7.686, 18.219], [3.874, 1.313, 11.134], [10.065, 9.356, 14.571], [3.367, 10.071, 18.313], [6.815, 0.253, 14.503], [2.928, 2.28, 18.284], [7.14, 4.592, 14.015], [5.051, 4.773, 13.488], [10.149, 3.439, 15.98], [8.21, 5.476, 12.382], [6.961, 1.379, 16.378], [2.981, 3.755, 14.238], [2.554, 1.935, 16.136], [9.682, 5.153, 15.27], [8.648, 10.433, 16.715], [1.516, 6.58, 14.946], [7.26, 5.632, 15.913], [3.026, 5.835, 16.279]]}, "structure_after_r2SCAN": {"cell_angstrom": [10.5, 10.5, 29.0], "elements": "O Si O Si O O O Si O O Si Si O O Si Si O Si O Si O O O O O O Si O O Si Si O Si O O O O O O O O O Si O Si Si Si Si O O O O O O O O Si Si O O O O Si Si O O Si O O O O Si O O Hf O Hf O O O O O O O Hf Hf O Hf O O O O O O O O O O O Hf O Hf O O O Hf Hf O Hf O Hf O O O O Hf O O O O O Hf Hf Hf O Hf O Hf O O O O O Hf Hf O Hf Hf Hf O Hf O Hf O Ga O O O O O O O O Sm Ga Sm Sm O Sm O O O Sm Sm", "tags": "10011010111001110001011000111001110010000001100101111000100010110011111012112111111111122212211122222221211122212221212122211111222121122221112211111111111111111111", "positions_angstrom": [[6.303, 0.847, 11.947], [8.084, 5.656, 6.474], [2.458, 1.23, 7.67], [2.347, 1.878, 10.858], [4.05, 6.074, 9.784], [4.621, 7.228, 5.379], [2.448, 3.039, 9.721], [8.967, 0.831, 7.058], [3.954, 7.185, 12.132], [5.676, 8.132, 10.324], [5.376, 1.95, 11.176], [7.81, 8.662, 6.675], [7.625, 8.585, 8.308], [8.189, 9.186, 12.694], [3.099, 6.306, 11.07], [6.515, 9.125, 9.37], [8.011, 5.58, 8.102], [2.859, 3.557, 5.641], [8.404, 7.239, 6.147], [9.071, 8.514, 14.089], [5.014, 1.647, 7.117], [8.017, 7.833, 15.042], [10.212, 5.347, 18.336], [6.356, 9.006, 6.043], [0.539, 3.223, 7.838], [4.599, 8.04, 7.842], [0.34, 6.146, 14.143], [1.652, 2.583, 12.143], [6.412, 6.487, 12.315], [5.016, 5.669, 5.793], [3.93, 6.607, 8.268], [8.624, 7.371, 10.539], [1.229, 7.387, 9.083], [2.889, 4.915, 11.853], [9.648, 1.973, 6.11], [4.716, 5.544, 7.371], [1.354, 0.789, 10.198], [10.43, 6.488, 8.826], [6.643, 5.344, 5.709], [5.637, 10.237, 8.632], [2.336, 6.854, 8.026], [2.965, 3.714, 7.252], [6.07, 1.26, 8.264], [9.862, 7.228, 13.294], [5.481, 7.718, 11.895], [10.417, 3.417, 6.32], [4.815, 8.59, 6.313], [8.665, 8.925, 11.07], [9.85, 0.458, 8.353], [10.028, 9.703, 10.834], [7.546, 9.838, 10.385], [5.424, 3.329, 11.929], [1.758, 7.064, 10.601], [3.967, 4.629, 5.046], [7.546, 1.38, 7.616], [0.984, 8.976, 8.918], [6.625, 10.244, 13.065], [3.644, 0.997, 6.528], [3.87, 9.921, 6.098], [9.304, 4.615, 6.089], [5.911, 2.096, 9.629], [1.226, 3.705, 5.337], [8.965, 6.029, 9.413], [1.976, 3.998, 12.872], [8.76, 9.914, 6.27], [3.258, 1.998, 5.281], [0.286, 10.297, 9.518], [5.61, 9.005, 12.859], [8.937, 4.841, 10.455], [0.611, 4.902, 13.048], [6.521, 10.694, 18.109], [2.073, 2.758, 8.205], [10.293, 2.821, 18.4], [3.274, 9.531, 22.16], [8.554, 4.103, 18.716], [1.534, 5.679, 20.069], [1.522, 8.417, 22.445], [4.985, 8.126, 20.286], [1.571, 8.18, 20.177], [3.291, 5.234, 18.27], [4.962, 3.046, 16.56], [8.464, 5.641, 20.074], [1.503, 2.883, 20.356], [5.056, 6.019, 15.486], [3.291, 1.438, 19.881], [3.296, 6.716, 19.834], [4.96, 2.869, 20.189], [10.272, 0.504, 23.548], [8.521, 4.601, 23.974], [5.02, 4.601, 23.981], [3.358, 7.938, 18.093], [8.524, 1.796, 23.923], [1.524, 9.855, 23.972], [10.243, 8.139, 18.17], [1.535, 10.543, 16.571], [8.548, 2.856, 20.347], [10.271, 9.531, 22.159], [8.521, 9.853, 23.974], [5.021, 7.044, 23.924], [3.273, 5.751, 23.55], [10.269, 1.754, 21.963], [3.274, 0.5, 23.551], [1.519, 7.045, 23.917], [6.851, 2.794, 18.447], [1.518, 1.797, 23.92], [10.286, 1.479, 19.906], [10.242, 6.869, 19.765], [10.324, 10.538, 18.543], [6.772, 0.502, 23.55], [3.274, 4.281, 22.159], [8.52, 3.166, 22.448], [8.545, 8.172, 20.233], [6.768, 4.282, 22.16], [3.274, 1.754, 21.968], [5.022, 9.852, 23.977], [1.438, 4.166, 18.725], [6.766, 7.005, 21.968], [6.78, 5.296, 18.133], [6.769, 9.533, 22.158], [1.611, 10.864, 20.069], [10.272, 7.004, 21.964], [8.52, 8.417, 22.448], [6.77, 5.75, 23.552], [1.546, 9.541, 18.476], [8.465, 3.698, 16.607], [8.547, 9.505, 18.398], [1.483, 4.201, 16.595], [5.052, 9.389, 18.709], [1.525, 4.603, 23.974], [3.273, 7.004, 21.966], [5.025, 1.795, 23.926], [5.06, 5.609, 19.949], [8.523, 7.042, 23.918], [5.043, 3.982, 18.441], [6.781, 6.74, 19.8], [10.273, 4.279, 22.159], [5.022, 8.414, 22.449], [1.524, 3.166, 22.446], [10.273, 5.751, 23.547], [8.411, 10.846, 19.948], [6.733, 1.43, 19.908], [5.053, 10.778, 20.218], [5.021, 3.164, 22.451], [6.77, 1.756, 21.966], [10.363, 0.372, 15.844], [0.278, 2.137, 15.319], [6.769, 8.116, 18.266], [3.831, 1.32, 11.15], [10.1, 9.632, 14.486], [3.438, 10.535, 18.303], [6.778, 0.371, 14.485], [3.022, 2.719, 18.323], [7.13, 4.515, 14.104], [5.028, 4.829, 13.506], [10.226, 3.756, 16.014], [8.39, 5.39, 12.509], [7.023, 1.756, 16.317], [2.903, 3.766, 14.166], [2.644, 2.226, 16.13], [9.757, 5.391, 15.086], [8.71, 10.698, 16.679], [1.648, 6.8, 14.696], [7.314, 5.866, 15.929], [3.086, 6.35, 16.32]]}, "notes_on_the_results": {"known_limit": "Where our DFT code holds a lanthanide's 4f shell in the core, it uses pslibrary's PAW files with an added f projector. That projector was set by agreement with VASP, so a repeat in VASP isn't wholly independent. "}, "run_times": ["melt and quench of 2 cells with the learned potential PET-MAD, 64 runs (164 atoms): 3,313 to 5,301 s each on 4 vCPUs (AMD EPYC, Intel Xeon).", "r²SCAN relaxation in our DFT code, 128 runs (164 atoms): 157 to 1,051 s each on 16 vCPUs (AMD EPYC, Intel Xeon).", "HSE06 single point in our DFT code, 4 runs (164 atoms): 526 to 1,251 s each on 16 vCPUs (AMD EPYC, Intel Xeon)."]}